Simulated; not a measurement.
{"formula": "In3Ga5O12", "space_group": "Ia-3d", "property": "pair of antisites", "of": {"defect": "Ga and In on each other's sites", "charge": 0}, "method": {"name": "r²SCAN supercell, relaxed in a fixed cell", "program": "dft", "known_error": "It wasn't checked against measurement; in our tests larger cells changed it by up to 0.52 eV, and may change it by more where the two atoms aren't neighbours or leave their sites."}, "notes": ["Two nearby atoms of unlike elements, from among Ga and In, were exchanged in a supercell of 80 atoms that repeats every 10.5 Å, and all atoms were relaxed in the fixed cell.", "Only the neutral defect was calculated, though in a crystal with a gap a charged one may cost less.", "An element's sites are numbered in the order in which the structure lists them.", "The remaining notes are on the crystal's structure and ground state.", "The gap of an oxide of Zn, Cd, In or tetravalent Sn in r²SCAN is often half the real one."], "values": {"energy_to_exchange_two_nearby_atoms_eV": 1.72}, "structure": {"cell": {"a": 12.109}, "sites": [["In", "24c", 0.125, 0, 0.25], ["Ga", "16a", 0, 0, 0], ["Ga", "24d", 0.375, 0, 0.25], ["O", "96h", 0.0251, 0.0562, 0.6514]], "relaxed_in": "r²SCAN", "starting_structure": "a calculated one from the Alexandria database"}, "ground_state": {"method": "r²SCAN", "program": "dft", "energy_above_hull_meV_per_atom": 44, "magnetic_order": "none"}, "notes_on_the_results": {"notes": ["The cheapest pair is Ga1–In (3.38 Å), whose exchange takes 1.72 eV.", "The mean distance to the atoms that were nearest to each site goes from 1.98 to 2.12 Å with In on Ga1's site (6 O) and from 2.33 to 2.37 Å with Ga on In's site (8 O, which end at 1.92 to 3.08 Å). Those atoms are each site's nearest before the swap, and needn't be so afterwards. The distances that shorten by 0.4 Å or more, to under 3.6 Å, are 1 Ga–O from 2.39 to 1.97 Å, 1 Ga–Ga from 3.71 to 3.21 Å, 1 Ga–O from 3.95 to 3.40 Å, 1 O–O from 3.49 to 2.99 Å and 1 O–O from 3.71 to 3.28 Å. One Ga atom moves by 0.7 Å.", "The crystal's gap in r²SCAN is 2.40 eV, and the swap leaves no level deep in it, and no free electrons or holes. Its filled levels lie up to about 0.2 eV above the valence band.", "A learned potential (PET-OMat) gave DFT its first guesses. It also pushed the atoms around this pair to look for other minima, and the lowest that it reached in that way led DFT to the same energy as another starting structure. Also relaxed: Ga2–In (3.03 Å), 1.00 eV higher."]}, "run_times": {"this_property": ["The learned potential PET-OMat, relaxations of a supercell with an antisite pair (80 atoms, 2 defect positions): 56 s on 16 vCPUs (Intel Xeon).", "r²SCAN relaxation in a fixed cell, 4 runs (80 atoms, 2×2×2 k-mesh): from 25 s to 37 s (both of those: 5 steps) on 16 vCPUs (AMD EPYC), summing to 2.0 min.", "r²SCAN single point, 7 runs (80 atoms): from 16 s (2×2×2 k-mesh, spin-polarised) to 50 s (3×3×3 k-mesh) on 16 vCPUs (AMD EPYC), summing to 3.8 min.", "r²SCAN single point, 2 runs (80 atoms): 16 s (2×2×2 k-mesh) and 33 s (3×3×3 k-mesh) on 4 vCPUs.", "Together these used 1.8 vCPU-hours.", "Its runs, timed or not, include those on the perfect crystal."]}}